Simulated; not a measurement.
{"film": "amorphous In–Ga–Zn oxide (In:Ga:Zn = 1:2:1)", "defect": "one Cl in place of an O", "method": "Plane-wave PAW DFT in our DFT code, at the one k-point (¼, ¼, ¼) and at the film's own fixed lattice. r²SCAN found the structures, with the middle of a smooth cutoff at 330 eV in the searches and then at 540 eV. HSE06, DD-PBE0 and HISS are single points at those structures, at 510 eV. DD-PBE0 has 1/ε∞ = 0.287 of exact exchange, by the film's calculated ε∞, and HISS is a double range-separated hybrid. An even number of electrons was relaxed without spin, and then tested for a lower magnetic state in r²SCAN, but not in the hybrids. \"HSE06, relaxed\" is no single point, but has each structure converged again in HSE06. At each charge DFT relaxed starting structures about the site. Where a first round of those gave a form of the wanted sort, with an even number of electrons, a learned potential proposed more. The lowest form of that sort was taken, which needn't be the lowest in the cell. Where hops were searched, it then settled, step by step, into any lower minimum that it reaches with its charge kept, either over less than 0.2 eV or, if that minimum is no hop away, by a way no higher than its lowest hop. The film wasn't annealed about it. At +1 it's the ion Cl⁻ at the chosen O's site, or within 2.5 Å of it. At −1, r²SCAN searched for a form that traps two further electrons on metals, of which one lies within 4.2 Å of that site or of the ion. Where there is none, or the level (+1/−1) lies over the conduction edge, it's a shallow donor as far as this search shows, and any such trap is at most metastable. Its starts had the ion at or beside its site, so that form and level are for an ion that has had no time to diffuse away. Parting into a neutral vacancy and a distant ion is often lower, and is estimated apart, where both were calculated. That adds the vacancy's formation energy to that of the added ion that is its cell's lowest in r²SCAN, with no interaction or barrier. Charge 0 wasn't searched, since all three traps of one electron that we tested gave it to the band in a larger cell. A formation energy has the Fermi level at the same method's conduction edge, counts Cl from ½Cl₂ and O from ½O₂ at rest, and has Kumagai and Oba's correction for a charge's images. A level (q/q′) is the Fermi level at which those charges' lowest forms tie. Unless they say otherwise, levels are counted from the same method's conduction edge in the perfect cell, with its atoms at rest, so a positive one is in the band. The valence edge is that cell's highest filled level, and a level under it means that the holes would rather be in the band. Two charges' forms may lie at different places, and what is calculated from both then includes the energy of that move. A site that has no such form, as one that traps nothing, has no value. Two sites that lead to one form count once. Each quantity is over the sites that have it in all the methods shown, if there are at least four, and a method that lacks over a fifth of its sites isn't shown. Any groups are by the metals about the defect's anion, or for a level or a filling about the O that was taken out.", "film's_making": "The film is modelled by 8 cubic, periodic and stoichiometric cells of 171 atoms, with no surface and no hydrogen of their own. A learned potential cooled each from a melt, at 10 K/ps from 1,900 to 700 K, at no pressure. r²SCAN relaxed the cells to zero pressure, though a cube keeps a shear stress of about 1 GPa, and aged them: it put a vacancy (neutral, and +2) or a proton at each O, or a hydride beside each metal atom, relaxed, undid that and relaxed again, and kept any form that was over 0.04 eV lower with no O–O or metal–metal bond. A wider search can still find lower ones. A sputtered or ALD film isn't made so, and its structure may differ.", "known_errors": {"levels": "At 30 sites of ten such defects in three compositions, r²SCAN's search was repeated with up to twice the starts and other random shakes. Of their 55 forms, 51 kept their energy within 0.05 eV. The other four differed by 0.3 to 0.5 eV (20 to 35% of r²SCAN's mean gap), two each way, so a search can miss a lower form. The two that fell were among the five traps beside F or Cl, so the level (+1/−1) may well be too high, there by 0.15 eV. In cells four times as large, relaxed again in r²SCAN at the lower cutoff and with no new search, 55 formation energies moved by 0.13 eV, and 39 levels by 0.12 (root mean squares; both about 9% of that gap). Those of charged added O, of two holes and of two trapped electrons moved by up to 0.5. At the same structures, 16 r²SCAN levels differed in VASP by 0.04 eV, and 47 formation energies by 0.08 (root mean squares; 3 and 6% of that gap). At 15 sites this defect's formation energy at +1 was higher there, by 0.13 eV (9%) on average, for a reason that we haven't traced. From each method's conduction edge, 27 two-electron levels of added O, and of N, F or Cl in an O's place, lay on average 0.60 eV higher in r²SCAN than in the RPA with G₀W₀'s edge, and 0.42 higher in HSE06 (20 and 14% of G₀W₀'s gap). DD-PBE0's and HISS's differed from the RPA's by 2 and 4% of it (root mean squares)."}, "lab_check": {"levels": "No energy or level of this defect in an amorphous film was compared with a measurement, so those and their trends with composition are unchecked. In crystals, the enthalpies of making ZnCl₂, GaCl₃ and InCl₃ from their metals' oxides and Cl₂, with O₂ given off, were compared with measured ones, at 298 K and with r²SCAN's harmonic modes. HSE06's were 0.06 eV off for each Cl (a root mean square; 25% of these small enthalpies), within our bar of 0.2 eV, r²SCAN's 28%, DD-PBE0's 24% and HISS's 9%. HSE06's changes between metals were off by 12% of the measured changes, within our bar of 50%. None has dispersion, which would lower these open crystals, so errors may cancel there. HSE06's gap of amorphous InGaZnO₄ is 21% under measured ones, and DD-PBE0's and HISS's are 8 to 9% over."}, "density_g/cm³": 5.66, "sites": "8 in 8 cells, each an O that was chosen at random, apart from its cell's others", "of_which_are_in_a_lower_form_of_their_cell,_to_which_the_defect_led,_and_needn't_be_typical": 2, "of_which_had_their_hops_searched,_and_so_could_settle_lower": 6, "mean_gap_eV": {"r²SCAN": 1.59, "HSE06": 2.74, "DD-PBE0": 3.81, "HISS": 3.68, "HSE06, relaxed": 2.79}, "sites_with_a_form_from_r²SCAN's_search,_by_charge": {"+1": 8, "−1": 8}, "sites_with_both_even_charges,_by_the_stablest_at_the_conduction_edge": {"r²SCAN": {"+1": 8}, "HSE06": {"+1": 8}, "DD-PBE0": {"+1": 6, "−1": 2}}, "the level (+1/−1) from the conduction edge, in eV": {"sites": 7, "mean": {"r²SCAN": 0.78, "HSE06": 0.59, "DD-PBE0": 0.18, "HISS": 0.37, "HSE06, relaxed": 0.56}, "standard_deviation": {"r²SCAN": 0.3}, "least": {"HSE06": 0.07, "HSE06, relaxed": 0.02}, "most": {"r²SCAN": 1.28, "HSE06": 1.16, "DD-PBE0": 0.75, "HISS": 0.97, "HSE06, relaxed": 1.11}, "note": "At 5 of the 7 the trap is shallow in r²SCAN, and a larger cell may not hold it."}, "the formation energy at charge +1, in eV": {"sites": 8, "mean": {"r²SCAN": 1.33, "HSE06": 1.63, "DD-PBE0": 2.04, "HISS": 2.0, "HSE06, relaxed": 1.66}, "standard_deviation": {"r²SCAN": 0.57, "DD-PBE0": 0.54, "HISS": 0.51}, "least": {"r²SCAN": 0.51, "HSE06": 0.84, "DD-PBE0": 1.26, "HISS": 1.26, "HSE06, relaxed": 0.88}, "most": {"r²SCAN": 2.08, "HSE06": 2.36, "DD-PBE0": 2.75, "HISS": 2.67, "HSE06, relaxed": 2.38}}, "the formation energy at charge −1, in eV": {"sites": 7, "mean": {"r²SCAN": 2.91, "HSE06": 2.83, "DD-PBE0": 2.41, "HISS": 2.74, "HSE06, relaxed": 2.79}, "standard_deviation": {"r²SCAN": 0.32, "DD-PBE0": 0.4, "HISS": 0.45}, "least": {"r²SCAN": 2.41, "HSE06": 2.14, "DD-PBE0": 1.68, "HISS": 1.88, "HSE06, relaxed": 2.08}, "most": {"r²SCAN": 3.33, "HSE06": 3.22, "DD-PBE0": 2.77, "HISS": 3.19, "HSE06, relaxed": 3.18}, "note": "At 5 of the 7 the trap is shallow in r²SCAN, and a larger cell may not hold it."}, "the Fermi level at which the ion at charge +1 would take two electrons and part into a neutral vacancy and a distant ion, from the conduction edge, in eV": {"sites": 6, "mean": {"r²SCAN": 0.64, "HSE06": 0.46, "DD-PBE0": 0.04, "HISS": 0.24, "HSE06, relaxed": 0.42}, "standard_deviation": {"DD-PBE0": 0.4}, "most": {"r²SCAN": 1.17, "HSE06": 1.01, "DD-PBE0": 0.61, "HISS": 0.85, "HSE06, relaxed": 0.95}, "note": "Those that have it needn't be typical."}, "the energy of filling the same site's vacancy from ½Cl₂, from charge 0 to +1, with electrons at the conduction edge, in eV": {"sites": 6, "mean": {"r²SCAN": -2.37, "HSE06": -1.88, "DD-PBE0": -1.55, "HISS": -1.91, "HSE06, relaxed": -1.85}, "standard_deviation": {"r²SCAN": 0.58, "HSE06": 0.61, "DD-PBE0": 0.61, "HISS": 0.63, "HSE06, relaxed": 0.61}, "least": {"r²SCAN": -3.07, "HSE06": -2.62, "DD-PBE0": -2.31, "HISS": -2.77, "HSE06, relaxed": -2.57}, "most": {"r²SCAN": -1.42, "HSE06": -0.87, "HISS": -0.88, "HSE06, relaxed": -0.84}, "note": "Those that have it needn't be typical."}, "the energy of filling the same site's vacancy from ½Cl₂, from charge +2 to +1, with electrons at the conduction edge, in eV": {"sites": 6, "mean": {"r²SCAN": -2.43, "HSE06": -2.38, "DD-PBE0": -2.92, "HISS": -3.05, "HSE06, relaxed": -2.42}, "standard_deviation": {"HSE06": 0.54, "DD-PBE0": 0.52, "HISS": 0.5, "HSE06, relaxed": 0.54}, "least": {"r²SCAN": -3.37, "HSE06": -3.3, "DD-PBE0": -3.82, "HISS": -3.92, "HSE06, relaxed": -3.35}, "most": {"r²SCAN": -1.65, "HSE06": -1.61, "DD-PBE0": -2.17, "HISS": -2.37, "HSE06, relaxed": -1.64}, "note": "Those that have it needn't be typical."}}